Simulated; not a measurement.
{"material": "amorphous La₀.₈Mg₀.₂O₁.₀₂N₀.₂₅ on GaN", "family": "amorphous insulators on GaN and silicon carbide", "design": {"channel": "GaN", "host": "La", "guest": "Mg", "share": 0.2, "nitrogen": 0.2}, "what": "one cell of amorphous La₀.₈Mg₀.₂O₁.₀₂N₀.₂₅", "formula": "La32Mg8N10O41", "method": "Quenched from the melt with the learned potential PET-MAD, which also gave the vibrations, and relaxed with its cell in r²SCAN (our DFT code). The gap with vibrations is from one snapshot, so its difference from the gap at rest is noisy. A gap is at Γ. It passes over one filled level for every 20 anions, and up to as many empty ones that are spread over fewer than ten atoms. The optical permittivity is from r²SCAN in VASP.", "check_against_measurements": {"summary": "Barriers for holes were compared with 18 photoemission values from three groups, mostly of simple oxides on GaN. A change of insulator within one group's values was 0.63 eV off, against 1.03 eV for predicting no change, but among the metal oxides alone it was hardly better than predicting no change. Barriers for electrons failed the same check (1.6 eV off, no better than no change), and oxynitrides, the interface's own dipole and the other properties are unchecked.", "properties": {"barrier for holes": {"bar": "missed, with an error in a change of 0.63 eV, where 0.5 was allowed and predicting no change gives 1.03", "least_change_taken_as_resolved": "0.65 eV"}}, "failed": {"barrier for electrons": "an error in a change of 1.63 eV, against a bar of 0.50 and 1.60 for predicting no change"}}, "known_limit": "Against 12 measured cases on GaN and SiC, ten of this method's conduction edges were within about 0.8 eV, as often high as low. MgO's was about 3 eV too low, and that of an oxide of Al and Ti 1.5 eV too high. So a change in the barrier for electrons between insulators was no better than predicting none.", "caveats": ["By our own rule, a cell is partly crystallised if its cations' strongest Bragg peak is over half a perfect crystal's. Glassy ones have 0.15 to 0.4 of it, and some lie between.", "The hybrid's gaps of these glasses can miss those of real films by about 2 eV either way. Silica's is 9.9 eV against a measured 8.9 (Afanas'ev and Stesmans, 2000), and MgO's barriers on GaN are 2.3 eV for holes and 0.1 for electrons, against a measured 1.2 and 2.8 (Supardan and colleagues, 2019)."], "quench_ps": 13.8, "partly_crystallised": false, "density_g_cm3": 5.584, "optical_permittivity_zz": 4.623, "gap_ev": {"r2scan": 2.311, "hse06": 3.051, "dielectric_dependent_pbe0": 3.528, "dielectric_dependent_pbe0_with_vibrations": 3.312}, "cations": {"La": {"anions_around": 5.812, "median_bond_angstrom": 2.458}, "Mg": {"anions_around": 4.25, "median_bond_angstrom": 2.017}}, "largest_force_left_ev_angstrom": 0.056, "structure_from_learned_potential": {"lattice_angstrom": [[11.726, 0.0, 0.0], [0.0, 11.726, 0.0], [0.0, 0.0, 11.726]], "sites_fractional": [["O", 0.3482, 0.8339, 0.1522], ["Mg", 0.0385, 0.4471, 0.3302], ["Mg", 0.8658, 0.5899, 0.2567], ["La", 0.2786, 0.4593, 0.7243], ["O", 0.1122, 0.5907, 0.731], ["La", 0.2018, 0.7259, 0.2301], ["La", 0.5689, 0.5264, 0.214], ["La", 0.7366, 0.7425, 0.0105], ["N", 0.5171, 0.4026, 0.3878], ["Mg", 0.4983, 0.7759, 0.7891], ["O", 0.4172, 0.0884, 0.9197], ["N", 0.5048, 0.9366, 0.7161], ["O", 0.0366, 0.5663, 0.2042], ["La", 0.9752, 0.4937, 0.8615], ["La", 0.9671, 0.9867, 0.9754], ["O", 0.2807, 0.3042, 0.6084], ["N", 0.4887, 0.8285, 0.4782], ["O", 0.7387, 0.9267, 0.3032], ["O", 0.1729, 0.6408, 0.0184], ["La", 0.7035, 0.0515, 0.1384], ["La", 0.1989, 0.4557, 0.0907], ["O", 0.9241, 0.1238, 0.8215], ["O", 0.1393, 0.1096, 0.0225], ["Mg", 0.9978, 0.6813, 0.0844], ["O", 0.9535, 0.7927, 0.5971], ["N", 0.8028, 0.2009, 0.5329], ["O", 0.9101, 0.5602, 0.4144], ["La", 0.1523, 0.9561, 0.4318], ["O", 0.3921, 0.2421, 0.142], ["O", 0.4653, 0.4052, 0.7852], ["La", 0.0838, 0.1917, 0.2028], ["O", 0.9186, 0.0535, 0.1641], ["O", 0.1743, 0.3646, 0.2603], ["O", 0.1292, 0.4594, 0.4747], ["O", 0.0337, 0.0782, 0.5337], ["La", 0.7656, 0.3408, 0.064], ["La", 0.0862, 0.2753, 0.5406], ["O", 0.0186, 0.3442, 0.7184], ["O", 0.5906, 0.4373, 0.0312], ["O", 0.7935, 0.4272, 0.8713], ["La", 0.807, 0.2788, 0.7161], ["Mg", 0.6101, 0.8462, 0.6078], ["N", 0.6676, 0.4258, 0.6215], ["N", 0.3252, 0.7742, 0.8245], ["La", 0.5133, 0.2053, 0.3058], ["La", 0.3116, 0.9777, 0.786], ["La", 0.3268, 0.0388, 0.1216], ["O", 0.0154, 0.3523, 0.0013], ["O", 0.1946, 0.7399, 0.4345], ["La", 0.9377, 0.9762, 0.6697], ["La", 0.6135, 0.0404, 0.8566], ["La", 0.5773, 0.5759, 0.5131], ["O", 0.5678, 0.6897, 0.9086], ["La", 0.7703, 0.3642, 0.4096], ["La", 0.0502, 0.6311, 0.5399], ["La", 0.5446, 0.8387, 0.2878], ["O", 0.634, 0.1757, 0.7169], ["N", 0.2102, 0.07, 0.2837], ["La", 0.6244, 0.5191, 0.8077], ["O", 0.093, 0.9385, 0.8092], ["La", 0.8619, 0.0916, 0.378], ["La", 0.341, 0.7522, 0.5757], ["Mg", 0.6718, 0.091, 0.5724], ["La", 0.4579, 0.2883, 0.9683], ["La", 0.4018, 0.6954, 0.0238], ["La", 0.1276, 0.7472, 0.8566], ["La", 0.5058, 0.2987, 0.6101], ["O", 0.5238, 0.1238, 0.4971], ["O", 0.5721, 0.7107, 0.1358], ["O", 0.9684, 0.2898, 0.361], ["La", 0.1041, 0.2282, 0.8731], ["O", 0.5903, 0.692, 0.6752], ["La", 0.8163, 0.7912, 0.4325], ["N", 0.3369, 0.5702, 0.2065], ["N", 0.7614, 0.9324, 0.973], ["O", 0.5143, 0.0223, 0.2054], ["O", 0.2502, 0.3649, 0.9066], ["La", 0.3149, 0.4545, 0.3835], ["O", 0.97, 0.8958, 0.3653], ["O", 0.7664, 0.4663, 0.2145], ["O", 0.6472, 0.1949, 0.9939], ["O", 0.858, 0.7329, 0.1773], ["Mg", 0.4434, 0.9884, 0.5464], ["O", 0.9248, 0.6685, 0.9346], ["O", 0.2841, 0.9579, 0.5865], ["Mg", 0.9305, 0.8832, 0.2072], ["O", 0.6684, 0.6634, 0.3615], ["O", 0.7477, 0.938, 0.5694], ["N", 0.7146, 0.2147, 0.2672], ["O", 0.3725, 0.5541, 0.562], ["O", 0.0555, 0.8388, 0.098]]}, "structure_after_r2scan": {"lattice_angstrom": [[11.391, -0.048, -0.266], [-0.048, 11.981, 0.061], [-0.266, 0.061, 11.85]], "sites_fractional": [["O", 0.3493, 0.8235, 0.1547], ["Mg", 0.0283, 0.4525, 0.3245], ["Mg", 0.8055, 0.604, 0.2812], ["La", 0.268, 0.4508, 0.7167], ["O", 0.1104, 0.5924, 0.7318], ["La", 0.2065, 0.71, 0.2444], ["La", 0.5392, 0.4902, 0.1984], ["La", 0.7319, 0.7382, 0.0195], ["N", 0.521, 0.391, 0.3967], ["Mg", 0.5044, 0.7807, 0.7923], ["O", 0.4177, 0.0898, 0.9178], ["N", 0.5117, 0.9355, 0.7146], ["O", 0.0647, 0.5692, 0.2043], ["La", 0.9934, 0.4937, 0.8772], ["La", 0.9614, 0.9873, 0.9757], ["O", 0.2833, 0.308, 0.5911], ["N", 0.4854, 0.8349, 0.4716], ["O", 0.7359, 0.9271, 0.2926], ["O", 0.1878, 0.6241, 0.0026], ["La", 0.6927, 0.058, 0.1355], ["La", 0.2178, 0.4476, 0.1025], ["O", 0.9214, 0.1182, 0.8158], ["O", 0.1381, 0.1068, 0.0278], ["Mg", 0.99, 0.678, 0.0982], ["O", 0.9582, 0.799, 0.5985], ["N", 0.8188, 0.2047, 0.5367], ["O", 0.9045, 0.5495, 0.4092], ["La", 0.1642, 0.9587, 0.4208], ["O", 0.4105, 0.3303, 0.1384], ["O", 0.4643, 0.3989, 0.7803], ["La", 0.0841, 0.1937, 0.2005], ["O", 0.9155, 0.0578, 0.1632], ["O", 0.1718, 0.3617, 0.2695], ["O", 0.1223, 0.4621, 0.4799], ["O", 0.049, 0.0804, 0.5219], ["La", 0.7734, 0.3488, 0.06], ["La", 0.073, 0.2759, 0.5343], ["O", 0.0334, 0.3437, 0.7233], ["O", 0.5962, 0.4394, 0.0069], ["O", 0.8066, 0.4257, 0.8721], ["La", 0.8135, 0.2836, 0.72], ["Mg", 0.6133, 0.8483, 0.6069], ["N", 0.6738, 0.4304, 0.6276], ["N", 0.3259, 0.7863, 0.8351], ["La", 0.4897, 0.1981, 0.3063], ["La", 0.311, 0.9769, 0.7816], ["La", 0.3117, 0.0101, 0.1107], ["O", 0.0197, 0.3396, 0.014], ["O", 0.1904, 0.7368, 0.4422], ["La", 0.951, 0.9838, 0.6624], ["La", 0.6203, 0.0459, 0.8527], ["La", 0.5859, 0.5733, 0.5138], ["O", 0.5673, 0.6838, 0.9073], ["La", 0.7594, 0.3592, 0.4063], ["La", 0.0418, 0.6285, 0.54], ["La", 0.5411, 0.831, 0.2823], ["O", 0.6386, 0.1771, 0.7115], ["N", 0.2324, 0.0769, 0.2742], ["La", 0.627, 0.5172, 0.8097], ["O", 0.0938, 0.938, 0.814], ["La", 0.8579, 0.0981, 0.3741], ["La", 0.3485, 0.7499, 0.578], ["Mg", 0.6772, 0.0989, 0.5704], ["La", 0.4595, 0.29, 0.9563], ["La", 0.3989, 0.6923, 0.0201], ["La", 0.1235, 0.7473, 0.8581], ["La", 0.5065, 0.3015, 0.6046], ["O", 0.52, 0.1254, 0.4954], ["O", 0.5724, 0.6941, 0.1409], ["O", 0.9616, 0.2888, 0.351], ["La", 0.1055, 0.2265, 0.8795], ["O", 0.5818, 0.696, 0.67], ["La", 0.8214, 0.8101, 0.435], ["N", 0.3414, 0.5675, 0.226], ["N", 0.7545, 0.9288, 0.9793], ["O", 0.5017, 0.0265, 0.1957], ["O", 0.2506, 0.3644, 0.9038], ["La", 0.3105, 0.4474, 0.3998], ["O", 0.9754, 0.9059, 0.3596], ["O", 0.7523, 0.464, 0.2157], ["O", 0.6589, 0.2021, 0.9886], ["O", 0.8578, 0.729, 0.191], ["Mg", 0.4447, 0.9889, 0.546], ["O", 0.9181, 0.6535, 0.9472], ["O", 0.283, 0.9532, 0.5857], ["Mg", 0.9226, 0.8856, 0.2042], ["O", 0.6813, 0.6732, 0.3732], ["O", 0.7503, 0.9469, 0.5662], ["N", 0.6985, 0.2062, 0.2765], ["O", 0.3768, 0.5522, 0.5676], ["O", 0.0478, 0.8367, 0.0921]]}, "run_times": ["r²SCAN and HSE06 on the channel's crystal in our DFT code (4 atoms): 11 s on 16 vCPUs (Intel Xeon).", "melt, quench and vibrations of the glass with PET-MAD, 6 runs (91 atoms): 867 to 961 s each on 4 vCPUs (Intel Xeon).", "r²SCAN relaxation of the glass in our DFT code, 6 runs (91 atoms): 264 to 582 s each on 16 vCPUs (Intel Xeon).", "levels of the glass in our DFT code, once with HSE06 and twice with dielectric-dependent PBE0, 6 runs (91 atoms): 442 to 531 s each on 16 vCPUs (Intel Xeon).", "melt and quench of the insulator on the channel with PET-MAD, 10 runs (278 atoms): 821 to 1,419 s each on 16 vCPUs (AMD EPYC, Intel Xeon).", "r²SCAN relaxation of the stack in our DFT code, 10 runs (368 atoms): 492 to 2,160 s each on 16 vCPUs (Intel Xeon)."]}